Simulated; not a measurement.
{"formula": "Cs2NaCuCl6", "space_group": "Fm-3m", "property": "orbital make-up of the electronic states", "method": {"name": "r²SCAN+rVV10, with Löwdin's projections of the states", "program": "our DFT code", "known_error": "In our tests on 61 crystals, our DFT code and VASP agreed within 0.05 eV on a centre and 1 point on a share nine times in ten, but another choice of orbitals often changes a share by 10 to 60% of itself, and typically moves a centre by 0.1 eV, or by 0.3 for an early metal's d and 0.7 for a metal's p."}, "notes": ["Our DFT code projects the states on free atoms' orbitals, made orthogonal by Löwdin's method, and our own script averages over energy, so counts and shares are approximate.", "A shell's centre is the mean energy of the middle 80% of its filled states, over all its element's atoms, and its marks are the means around their 10% and 90% points. Its count includes its share of the bonds, so a formally empty shell has one too.", "Energies are from the valence-band top, and states are counted down to −12 eV, or −17 for Cs 5p and Cl 3p. A shell may have gaps between its marks, so its centre is a mean and needn't be a level. Weight in a distant band can pull a mark far out, and the centre too.", "The shares of the highest filled and the lowest empty state are means over any states that are degenerate with them. Those within 0.3 eV can differ, since a flatter band nearby can outweigh that state.", "The rest of the states lies in shells that aren't named, such as most elements' outer s, or in no orbital, as between the atoms. Most metals' empty p shells aren't projected on, so their neighbours' counts and shares take in part of that weight.", "The empty d shell of Cs isn't projected on, so the other atoms' shares take in part of that weight.", "These states are calculated without spin–orbit coupling, which would split Cs 5p.", "The remaining notes are on the crystal's structure and ground state.", "Without a U, the gap in r²SCAN+rVV10 of a compound with moments on an open d shell can be several times too narrow.", "r²SCAN+rVV10 can choose the wrong magnetic order, or give one to a crystal that really has none."], "values": {"filled_shells": {"Cs 5p": {"electrons_per_atom": 6.0, "centre_eV": -5.74, "lower_mark_eV": -5.9, "upper_mark_eV": -5.2}, "Cu 3d": {"electrons_per_atom": 9.1, "centre_eV": -3.29, "lower_mark_eV": -4.6, "upper_mark_eV": -1.4}, "Cl 3p": {"electrons_per_atom": 5.6, "centre_eV": -1.29, "lower_mark_eV": -3.4, "upper_mark_eV": -0.3}}, "shares_within_0.3_eV_of_the_valence_band_top_percent": {"Cl 3p": 96, "Cu 3d": 3, "the rest": 1}, "shares_within_0.3_eV_of_the_conduction_band_bottom_percent": {"Cl 3p": 59, "Cu 3d": 38, "the rest": 4}, "shares_of_the_highest_filled_state_percent": {"Cl 3p": 100}, "shares_of_the_lowest_empty_state_percent": {"Cl 3p": 51, "Cu 3d": 41, "the rest": 7}}, "structure": {"cell": {"a": 10.193}, "sites": [["Cs", "8c", 0.25, 0.25, 0.25], ["Na", "4a", 0, 0, 0], ["Cu", "4b", 0.5, 0.5, 0.5], ["Cl", "24e", 0.2689, 0, 0]], "relaxed_in": "r²SCAN+rVV10", "starting_structure": "a calculated one from the Alexandria database"}, "ground_state": {"method": "r²SCAN+rVV10", "program": "our DFT code", "energy_above_hull_meV_per_atom": 12, "magnetic_order": "antiferromagnetic"}, "notes_on_the_results": {"notes": ["The highest energy at which Cs 5p holds most of the states is −5.60 eV, and the next band begins 0.95 eV above that."]}, "run_times": {"this_property": ["Our DFT code, r²SCAN+rVV10 single point with density of states (20 atoms, 48 k-points, 384-point k-mesh for the density of states, spin-polarised): 82 s on 16 vCPUs (Intel Xeon)."]}}